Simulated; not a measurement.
{"formula": "MgIn2SnAs4", "space_group": "I-42m", "property": "point defect", "of": {"defect": "Er on In's site"}, "method": {"name": "r²SCAN+rVV10 supercell at one k-point, searched from several starting structures in PBEsol, corrected for its size, and set against HSE06's band edges, with the 4f electrons of Er held in the core, as many as Er³⁺ has", "program": "VASP 6.6.1, with our DFT code for the band edges and the permittivity, and pydefect 0.10.1 for the correction", "known_error": "This sort of defect wasn't checked systematically, but donors' levels deeper than 0.1 eV were 0.4 eV from measured ones on average, and anion vacancies' 0.6 eV; any level at which the 4f shell of Er gains or loses an electron is missing, and so is any charge that needs one; formation energies were 0.5 eV off for Schottky and Frenkel pairs, nearly all in halides, and a like calculation of neutral oxygen vacancies was 0.8 eV off."}, "notes": ["Charges from +2 to −2 were calculated, in a supercell of 48 atoms whose images lie 11.3 Å apart. There, at one mean-value k-point, away from Γ, VASP relaxed 17 defect structures with PBEsol, and then, with r²SCAN+rVV10, the best at each charge that the defect held. A relaxation stops, often at its first step in the second functional, once it is predicted to gain under 4 meV more in the first or 8 meV in the second, and that gain is counted. One that runs out of steps may have up to 50 meV left. The size correction (after Kumagai and Oba) uses a static permittivity of 13.5 to 13.7 by axis.", "The 4f electrons of Er are held in the core, so any band edge, level or trapping that they would bring is left out.", "An electron that might trap itself beside it wasn't sought. Only the nearest neighbours are listed, so longer bonds may be left out."], "caution": "Some of these results are doubtful; see the notes after them.", "structure": {"cell": {"a": 6.075, "c": 12.02}, "sites": [["Mg", "2a", 0, 0, 0], ["In", "4d", 0, 0.5, 0.25], ["Sn", "2b", 0, 0, 0.5], ["As", "8i", 0.2493, 0.2493, 0.1229]], "relaxed_in": "r²SCAN+rVV10", "starting_structure": "a calculated one, made by putting other elements into a structure from the Materials Project or the Crystallography Open Database and relaxing it with the learned potential PET-OMat"}, "values": {"host_band_gap_eV": 0.92, "stable_charges": [0], "transition_levels": [], "formation_energy_with_fermi_level_at_valence_band_top_eV": {"0": 1.59}, "formation_energy_with_fermi_level_in_mid_gap_eV": 1.59, "growth_for_these_energies": {"favours_the_defect": "most", "chemical_potentials_from_elements_at_0_K_eV": {"Er": -3.6, "In": -0.69}, "in_equilibrium_with": ["solid MgSnAs₂ from the Materials Project", "solid ErAs from the Materials Project"]}}, "ground_state": {"method": "r²SCAN+rVV10", "program": "our DFT code", "energy_above_hull_meV_per_atom": 0, "magnetic_order": "none"}, "notes_on_the_results": {"notes": ["Aligned by the mean electrostatic potential, HSE06's valence-band top lies 0.16 eV below r²SCAN+rVV10's, and its conduction-band bottom 0.13 eV above r²SCAN+rVV10's, whose gap is 0.63 eV with the supercell's settings. These values leave out spin–orbit coupling, which narrows the ground state's gap by 0.10 eV. Unless it is said below, a deep level stays put while those edges move, so its depth changes by that edge's shift.", "The defect is neutral at every Fermi level, with no level in the gap.", "At a charge of 0, it has 4 As at 2.73 Å, where In had 4 As at 2.64 Å.", "With the Fermi level at the valence-band top, the formation energy is 3.10 eV at a charge of +2, 3.59 eV at −1 and 5.80 eV at −2. By these runs those charges are never stable, and in a larger cell the defect may not keep them.", "The remaining notes are on the crystal's structure and ground state.", "At its size, the gap in r²SCAN+rVV10 is typically 20 to 40% too narrow, by our tests, and can be under half the real one."]}, "run_times": {"this_property": ["Our DFT code, r²SCAN single point, 2 runs (8 atoms): 7 s (75 k-points) and 7 s (200 k-points) on 4 vCPUs.", "Our DFT code, r²SCAN single point with band energies, 3 runs (8 atoms): from 8 s (5×5×5 k-mesh, bands at 3 k-points) to 20 s (5×5×5 k-mesh, bands at 70 k-points) on 4 vCPUs, summing to 36 s.", "Our DFT code, HSE06 single point (8 atoms, 75 k-points): 20 s on 16 vCPUs (AMD EPYC).", "Our DFT code, r²SCAN DFPT Γ-point phonons, permittivity and Born charges with their ground state (8 atoms, 200 k-points, further k-points of its own for the field's response): 6 s on one H100 GPU.", "pydefect, finite-size charge corrections, 16 runs: 2 to 3 s each on 4 vCPUs (AMD EPYC), summing to 33 s.", "Its runs, timed or not, include those on the perfect crystal, and any on an element, but not those behind its hull of competing phases."]}}